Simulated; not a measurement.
{"formula": "FeSi2", "space_group": "Cmce", "property": "Seebeck coefficient against doping and temperature", "of": {"carriers": "electrons"}, "method": {"name": "Boltzmann equation at a constant relaxation time, on HSE06's bands with spin–orbit coupling, as our own script fitted them to its levels and r²SCAN's", "program": "The DFT code and BoltzTraP2 26.3.1", "known_error": "In our tests on 16 doped crystals with gaps under 1 eV in r²SCAN, it missed 66 measured coefficients by 20 μV/K in the median, and nine in ten by under 70."}, "notes": ["BoltzTraP2 interpolated the bands from 199 k-points that symmetry leaves distinct, and misses further points near the edges by about 3 meV.", "In an intermetallic compound of a transition metal, HSE06 can make the gap far too wide.", "Each mass is that of one parabolic band with as many electrons and the same conductivity or Seebeck coefficient.", "The values without an axis are for grains of all orientations side by side.", "While one sign of carrier conducts, the coefficient depends on how the relaxation time changes with energy, and not on its length. The second set of values has scattering in proportion to the density of states, which in doped crystals missed measurements by more, nearly always falling short, and sometimes had the wrong sign.", "Doping only moves the Fermi level in the static crystal's bands, which is crude at 10²¹ per cm³. Phonon drag and polarons are left out, and whether the crystal can be so doped or so heated isn't calculated.", "The remaining notes are on the crystal's structure and ground state.", "In an intermetallic compound, boride, carbide or silicide of a transition metal, the gap in r²SCAN can be too wide as well as too narrow."], "caution": "Some of these results are doubtful; see the notes after them.", "structure": {"cell": {"a": 9.815, "b": 7.704, "c": 7.755}, "sites": [["Fe", "8d", 0.2168, 0, 0], ["Fe", "8f", 0, 0.1932, 0.1878], ["Si", "16g", 0.1267, 0.0444, 0.727], ["Si", "16g", 0.1282, 0.2265, 0.4506]], "relaxed_in": "r²SCAN", "starting_structure": "a measured one from the Crystallography Open Database"}, "values": {"net_doping_per_cm3": [1e+18, 1e+19, 1e+20, 1e+21], "seebeck_coefficient_microvolt_per_K": {"300 K": [-765, -567, -369, -176], "600 K": [-846, -648, -450, -255], "900 K": [-874, -685, -487, -289]}, "seebeck_coefficient_with_scattering_by_density_of_states_microvolt_per_K": {"300 K": [-720, -522, -324, -125], "600 K": [-807, -609, -411, -218], "900 K": [-478, -665, -472, -278]}, "seebeck_coefficient_by_axis_microvolt_per_K": {"a": {"300 K": [-784, -586, -388, -197], "600 K": [-869, -671, -473, -277], "900 K": [-893, -706, -508, -310]}, "b": {"300 K": [-769, -571, -373, -180], "600 K": [-842, -644, -446, -249], "900 K": [-868, -677, -479, -281]}, "c": {"300 K": [-752, -554, -356, -162], "600 K": [-837, -639, -441, -247], "900 K": [-869, -680, -481, -284]}}, "conductivity_over_relaxation_time_1e18_per_ohm_m_s": {"300 K": [0.0067, 0.067, 0.67, 6.3], "600 K": [0.0049, 0.049, 0.49, 4.7], "900 K": [0.004, 0.04, 0.4, 3.9]}, "conductivity_over_relaxation_time_by_axis_1e18_per_ohm_m_s": {"a": {"300 K": [0.0037, 0.037, 0.37, 3.6], "600 K": [0.0032, 0.032, 0.32, 3.1], "900 K": [0.0029, 0.029, 0.29, 2.9]}, "b": {"300 K": [0.0085, 0.085, 0.85, 8.1], "600 K": [0.0062, 0.062, 0.62, 5.9], "900 K": [0.005, 0.049, 0.49, 4.8]}, "c": {"300 K": [0.008, 0.08, 0.8, 7.2], "600 K": [0.0053, 0.053, 0.53, 4.9], "900 K": [0.0042, 0.042, 0.42, 4.0]}}, "undoped_seebeck_coefficient_microvolt_per_K": {"900 K": 754}, "undoped_seebeck_coefficient_with_scattering_by_density_of_states_microvolt_per_K": {"900 K": 826}, "undoped_seebeck_coefficient_by_axis_microvolt_per_K": {"a": {"900 K": 788}, "b": {"900 K": 726}, "c": {"900 K": 754}}, "undoped_conductivity_over_relaxation_time_1e18_per_ohm_m_s": {"900 K": 0.00082}, "undoped_conductivity_over_relaxation_time_by_axis_1e18_per_ohm_m_s": {"a": {"900 K": 0.00075}, "b": {"900 K": 0.00089}, "c": {"900 K": 0.00082}}, "undoped_carriers_of_each_sign_per_cm3": {"900 K": 2.3e+16}, "fermi_level_above_the_conduction_band_bottom_eV": {"300 K": [-0.17, -0.11, -0.05, 0.02], "600 K": [-0.4, -0.28, -0.17, -0.04], "900 K": [-0.65, -0.47, -0.29, -0.11]}, "conductivity_mass_in_electron_masses": {"300 K": [4.2, 4.2, 4.2, 4.5], "600 K": [5.7, 5.7, 5.8, 6.0], "900 K": [7.0, 7.0, 7.0, 7.3]}, "seebeck_mass_in_electron_masses": {"300 K": [8.2, 8.2, 8.2, 7.8], "600 K": [7.7, 7.7, 7.7, 7.6], "900 K": [6.8, 6.8, 6.8, 6.7]}, "highest_power_factor_over_relaxation_time_1e10_W_per_m_K2_s": {"300 K": 20, "600 K": 30, "900 K": 32}, "doping_at_that_power_factor_per_cm3": {"300 K": 1e+21, "600 K": 1e+21, "900 K": 1e+21}, "seebeck_coefficient_at_that_power_factor_microvolt_per_K": {"300 K": -176, "600 K": -255, "900 K": -289}, "gap_of_these_bands_eV": 1.6}, "ground_state": {"method": "r²SCAN", "program": "dft", "energy_above_hull_meV_per_atom": 0, "magnetic_order": "none"}, "notes_on_the_results": {"notes": ["The bands are r²SCAN's, corrected by a fit to HSE06's own levels at 62 k-points. Near the edges the fit misses a point that is left out of it by about 30 meV, on average.", "The bands have a gap of 1.60 eV, against a gap of 0.95 eV in r²SCAN with spin–orbit coupling.", "Within 0.3 eV of their bottom, the conduction bands have minima at the zone-boundary point k = (0, 0, 0.5) (one valley, shared by 2 bands), at a point near k = (0.68, 0.02, 0.48) (2 valleys, shared by 2 bands, 0.12 eV higher), at a point near k = (0.27, 0, 0) (one valley, 0.15 eV higher), at the zone-boundary point k = (0.5, 0.5, 0) (2 valleys, 0.16 eV higher) and further off at other points. Here k is in the reciprocal axes of the conventional cell. Near the valence band's top the fit misses one of HSE06's own levels by 45 meV. Near the conduction band's bottom the fit misses one of HSE06's own levels by 87 meV, so a valley there may be only the fit's, and the electrons' masses and coefficients may be well off. Valleys with a barrier of under 15 meV between them count as one.", "At 900 K and light doping, the undoped crystal's own electrons and holes shrink the second set's values, which then hang on the gap.", "The undoped values hang on the gap, and the coefficient above all on the assumption that electrons and holes have the same relaxation time. At 900 K they hold only for a perfect crystal, since a real one's defects can outnumber so few carriers. At 900 K the coefficient can be tens of μV/K off, since the sums count no state over 18 kT from the Fermi level. At 300 and 600 K the gap is too wide for the sums to give them.", "The highest power factor is sought among the dopings of 10¹⁷ to 10²¹ per cm³ that give the coefficient the carriers' own sign, and leave the Fermi level within 0.5 eV of the gap. At 300, 600 and 900 K it is still rising at one of those limits."]}, "run_times": {"this_property": ["r²SCAN+SOC single point with band energies, 8 runs (24 atoms, 60 k-points): from 24 s (bands at 8 k-points) to 56 s (bands at 66 k-points) on 16 vCPUs (AMD EPYC), summing to 5.3 min.", "Gaussian-process model of a hybrid's correction to the bands, 5 runs: 2 to 4 s each on 4 vCPUs (AMD EPYC), summing to 15 s.", "HSE06+SOC single point with band energies, 9 runs (24 atoms, 3×3×3 k-mesh, bands at 6 k-points, light settings): 1.9 to 2.8 min each on 32 vCPUs (AMD EPYC), summing to 20 min.", "BoltzTraP2, band interpolation and Boltzmann transport (24 atoms, 19 bands, 199 irreducible k-points): 17 s on 4 vCPUs (AMD EPYC).", "BoltzTraP2, band interpolation and search for valleys (24 atoms, 19 bands, 199 irreducible k-points): 10 s on 4 vCPUs (AMD EPYC).", "Together these used 12 vCPU-hours."]}}